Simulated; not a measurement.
{"formula": "Ca2CuTcO6", "space_group": "P2_1/c", "property": "magnetic ground state among collinear orders", "method": {"name": "r²SCAN+U (U = 3 eV on Cu)", "program": "dft", "known_error": "It can choose the wrong order, or give one to a crystal that really has none, and on three antiferromagnets of divalent Cu in our tests, r²SCAN with a U made the strongest coupling 1.3 to 1.9 times the measured one. Its competing phases and elements may have used any of our builds. Put on one zero, their energies agreed within 0.13 meV per atom in nine of ten, but about one magnetic run in fifty ended in another state."}, "notes": ["The moments are spins alone, and a site's is that within a sphere whose radius is about 0.4 of its atom's shortest bond. That holds only a third to three quarters of a 4d or 5d ion's spin.", "A label such as O1 counts that element's sites, in the structure's order."], "caution": "Some of these results are doubtful; see the notes after them.", "values": {"magnetic_order": "ferrimagnetic", "kind_of_order_is_decided_in_this_method": true, "net_moment_μB_per_formula_unit": 0.0, "site_moments_μB": {"Cu": 0.62, "Tc": -0.46, "O1": 0.03}, "list_of_orders": [{"order": "the ground state's order (spins opposed in all of the Cu–Tc pairs at 3.72 Å, all at 3.93 Å and none of the Cu–Cu pairs at 5.38 Å)", "energy_meV_per_magnetic_atom": 0}, {"order": "spins opposed in all of the Cu–Tc pairs at 3.72 Å, half at 3.93 Å and all of the Cu–Cu pairs at 5.38 Å", "energy_meV_per_magnetic_atom": 14.1}, {"order": "spins opposed in all of the Cu–Tc pairs at 3.72 Å, half at 3.93 Å and none of the Cu–Cu pairs at 5.38 Å", "energy_meV_per_magnetic_atom": 14.5}]}, "structure": {"cell": {"a": 5.377, "b": 5.731, "c": 9.199, "beta": 126.11}, "sites": [["Ca", "4e", 0.2425, 0.0663, 0.7522], ["Cu", "2a", 0, 0, 0], ["Tc", "2d", 0.5, 0, 0.5], ["O", "4e", 0.171, 0.1727, 0.4546], ["O", "4e", 0.266, 0.7129, 0.4469], ["O", "4e", 0.3449, 0.0364, 0.25]], "relaxed_in": "r²SCAN+U (U = 3 eV on Cu)", "starting_structure": "a calculated one from the Alexandria database"}, "ground_state": {"method": "r²SCAN+U", "program": "dft", "energy_above_hull_meV_per_atom": 26}, "notes_on_the_results": {"notes": ["By their coarse meshes of k-points, the list's energies can be several meV off.", "Spins are opposed in all of the Cu–Tc pairs at 3.72 Å and in all at 3.93 Å. The pairs that O bridges at over 140° are Cu–O–Tc at 3.72 Å (147°) and 3.93 Å (147 to 148°), all opposed.", "This is the lowest state found from 21 collinear starts. The list's distances and energies, per Cu or Tc atom, are from rougher runs with fewer k-points, on the structure relaxed from parallel spins. Some spins of a parallel start turned over by themselves, so there is no relaxed parallel state to compare with. The list leaves out further states, from +22 up.", "The electrons with a U may settle in several states, and this is the lowest that a search found in this cell.", "The crystal has moments on Tc, which has no U, and in our tests on such compounds so narrow a gap in r²SCAN+U was typically a seventh of HSE06's."]}}